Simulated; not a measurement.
{"formula": "PdPt6Al", "space_group": "P4/mmm", "property": "Bader charges", "method": {"name": "r²SCAN, with Bader's analysis of the density", "program": "our DFT code", "known_error": "In our tests on over 100 crystals, our DFT code's and VASP's mean charges of an element differed by 0.01 e in the median, and by about 0.3 e at most, in perchlorates, where our DFT code's match a calculation with all the electrons."}, "notes": ["Sites are numbered by element in the order of the structure's list, and are given only where an element's atoms differ by 0.05 e or more.", "A Bader charge is not an oxidation state: in a salt it's usually smaller, and in an alloy it also counts how the atoms share the space.", "Our own script averages the atoms' charges, and gives any maximum of the density on a bond between two like atoms of a non-metal or metalloid to those atoms.", "Electrons between the atoms, as in an electride, count as an atom's unless the density has a maximum there.", "The values leave out spin–orbit coupling."], "structure": {"cell": {"a": 3.915, "c": 7.802}, "sites": [["Pd", "1a", 0, 0, 0], ["Pt", "1c", 0.5, 0.5, 0], ["Pt", "1d", 0.5, 0.5, 0.5], ["Pt", "4i", 0, 0.5, 0.2576], ["Al", "1b", 0, 0, 0.5]], "relaxed_in": "r²SCAN", "starting_structure": "a calculated one from the Alexandria database"}, "values": {"mean_charges_e": {"Pd": 0.15, "Pt": -0.4, "Al": 2.24}, "charges_of_unlike_sites_e": {"Pt1": -0.13, "Pt2": -0.56, "Pt3": -0.43}, "mean_basin_volumes_Å3": {"Pd": 13.7, "Pt": 16.8, "Al": 4.8}}, "ground_state": {"method": "r²SCAN", "program": "our DFT code", "energy_above_hull_meV_per_atom": 7, "magnetic_order": "none"}, "run_times": {"this_property": ["Our DFT code, r²SCAN single point with Bader charges (8 atoms, 810 k-points): 25 s on 4 vCPUs (AMD EPYC)."]}}